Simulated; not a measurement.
{"molecule": "YCl2I", "what": "The cross section and rate for the ionisation of dichloroiodoyttrium by electrons, with its polarisability, in the gas", "formula": "Cl2IY", "about": "Each species is calculated as one molecule in vacuum, in its lowest form found. Molecules are chosen to fill series, and some have never been made.", "series": ["The ions of MCl2I, in the gas", "The ions of YCl2X, in the gas", "The ions of YCl₃₋ₙIₙ, in the gas"], "method": {"structure": "The lowest form found of the neutral, a singlet, from starts that the learned potential OrbMol-v2 proposed. It was relaxed in ωB97X-D3(BJ), in PySCF.", "cross_section": "The binary-encounter-Bethe (BEB) model of Kim and Rudd (Phys. Rev. A 50, 3954), a formula with no fitted constant, on the binding and kinetic energies of Hartree–Fock orbitals from PySCF 2.15.1. Those are in def2-TZVP. The level with the largest share (93%) of the orbital that ωB97X-D3(BJ)'s ion lacks is moved to ωB97M-V's vertical ionisation energy, as is any that lies above that, and the others keep Hartree–Fock's energies, which are often too deep. The rates depend strongly on those levels, so they're rougher than the peak. It's the total over all the ions that a collision gives, but leaves out excitation followed by autoionisation. Orbitals of like energies are listed together. Atoms beyond Ne have that basis uncontracted, and SBKJC core potentials, after Huo and Kim (Chem. Phys. Lett. 319, 576). Ionisation from those cores is left out.", "on_G₀W₀'s_levels": "The same sum, on ωB97X-D3(BJ)'s orbitals in that basis, with their binding energies from PySCF's G₀W₀ (density-fitted, by analytic continuation), and with no level moved. Each estimates a band of the photoelectron spectrum, without spin–orbit coupling, though beyond about 20 eV a real band often breaks up into satellites. Levels that DFT puts deeper than 40 eV only keep DFT's energies, and are marked so. A level's make-up is Löwdin's, in the free atoms' orbitals.", "dipole_and_polarisability": "ωB97M-V without its VV10 term, in PySCF, with all electrons in x2c-TZVPPall and diffuse functions. The polarisability is the electronic part alone, from the dipole in small static fields."}, "checks_against_measurements": ["On 1 measured peak cross section of a transition metal's compound, BEB on Hartree–Fock's levels is off by 0.30 Å² (2.0%), but that is too few to judge. BEB on G₀W₀'s levels is off by 9.7%.", "The rates, and the cross sections away from the peak, aren't checked.", "On 23 measured first photoelectron bands of transition metals' compounds (mostly closed shells), G₀W₀ is off by a mean of 0.25 eV (2.6%) and at most 0.7 eV, which passes the limit of 5% that was set beforehand. Their deeper levels aren't checked.", "On 16 measured polarisabilities (of hydrides, halides, three metallocenes and OsO4), ωB97M-V is off by a mean of 0.31 Å³ (3.6%), which passes the limit of 6% that was set beforehand, as do its trends. It had no case like this one, so this counts as unchecked."], "vertical_ionisation_energy_eV": {"ωB97M-V": 9.87, "PBE0-D3(BJ)": 9.82, "r²SCAN-D4": 9.67, "B2GP-PLYP-D3(BJ)": 9.89, "CCSD(T)": 9.94}, "Hartree–Fock_orbitals_[binding_eV,kinetic_eV,electrons]": [[10.4, 12.9, 2, "moved to the ionisation energy"], [10.6, 12.5, 2], [11.4, 16.0, 2], [12.6, 22.2, 4], [12.9, 21.5, 4], [13.4, 25.2, 2], [13.8, 23.5, 2], [24.0, 11.0, 2], [28.7, 16.2, 4], [37.8, 35.6, 6], [63.0, 24.4, 2]], "BEB_cross_section_Å²": {"10 eV": 0.0258, "12 eV": 0.803, "15 eV": 3.31, "20 eV": 7.36, "30 eV": 11.8, "50 eV": 14.9, "70 eV": 15.1, "100 eV": 14.2, "200 eV": 10.7, "500 eV": 6.06, "1000 eV": 3.62}, "its_peak": {"eV": 62, "Å²": 15.1}, "BEB_rate_coefficient_for_Maxwellian_electrons_m³_per_s": {"kT = 2 eV": {"value": 4.9e-16, "with_the_methods'_highest_and_lowest_ionisation_energies": [4.9e-16, 5.2e-16]}, "kT = 3 eV": {"value": 4.1e-15, "with_the_methods'_highest_and_lowest_ionisation_energies": [4e-15, 4.2e-15]}, "kT = 5 eV": {"value": 2.6e-14, "with_the_methods'_highest_and_lowest_ionisation_energies": [2.5e-14, 2.6e-14]}, "kT = 10 eV": {"value": 1.2e-13, "with_the_methods'_highest_and_lowest_ionisation_energies": [1.2e-13, 1.2e-13]}}, "on_G₀W₀'s_levels": {"G₀W₀_levels_[binding_eV,kinetic_eV,electrons,make-up]": [[10.2, 13.1, 4, "90% I 5p"], [10.9, 16.9, 2, "80% I 5p"], [11.9, 22.5, 4, "95% Cl 3p"], [12.2, 21.6, 4, "84% Cl 3p"], [12.5, 25.2, 2, "85% Cl 3p"], [12.9, 23.5, 2, "85% Cl 3p"], [20.7, 11.2, 2, "90% I 5s"], [24.2, 16.1, 4, "89% Cl 3s"], [34.2, 35.7, 6, "97% Y 4p"], [55.8, 24.5, 2, "99% Y 4s", "DFT's"]], "BEB_cross_section_Å²": {"12 eV": 0.913, "15 eV": 4.03, "20 eV": 8.31, "30 eV": 13.2, "50 eV": 16.4, "70 eV": 16.6, "100 eV": 15.5, "200 eV": 11.6, "500 eV": 6.54, "1000 eV": 3.89}, "its_peak": {"eV": 62, "Å²": 16.7}, "BEB_rate_coefficient_for_Maxwellian_electrons_m³_per_s": {"kT = 2 eV": 5.9e-16, "kT = 3 eV": 4.8e-15, "kT = 5 eV": 2.9e-14, "kT = 10 eV": 1.4e-13}, "agreement": "Its first level, at 10.11 eV, is within 1% of ωB97M-V's vertical ionisation energy without its spin–orbit shift. Its peak is 10% above that on Hartree–Fock's levels, and its rate at kT = 3 eV is 17% above theirs."}, "in_ωB97M-V": {"dipole_moment_D": 0.05, "mean_polarisability_Å³": 15.1}, "atoms_in_ωB97X-D3(BJ)_Å": "Y 0.000 0.000 0.000; Cl 1.132 -1.415 -1.614; Cl -0.003 2.405 -0.315; I -1.298 -1.115 2.174", "run_times": ["ωB97X-D3(BJ) relaxations of a neutral species, with its vibrations, and its single points in four functionals and with spin–orbit coupling, and its ions at that structure, its Hartree–Fock orbitals and its dipole in small fields, in PySCF (4 atoms): 216 s on 8 vCPUs (Intel Xeon).", "ωB97X-D3(BJ) single points of a neutral and its cation, with the neutral's Hartree–Fock orbitals and G0W0 levels, in PySCF (4 atoms): 68 s on 4 vCPUs (Intel Xeon)."]}